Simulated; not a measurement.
{"formula": "Ag3MnSc3Se8", "space_group": "R-3m", "property": "magnetic moments under pressure", "method": {"name": "r²SCAN, from cells of slightly less and more volume with the shape and atoms relaxed, at 0 K", "program": "dft", "known_error": "In our tests of r²SCAN on three strongly magnetic metals, the net moment's fall with pressure was within 12% of the measured one in two of them, but three times too small in YFe₂, and in 29 crystals whose d ln m/d ln V was 1 or more, another meta-GGA found no magnetic order in half, and typically differed by a factor of two in the rest."}, "notes": ["The remaining notes are on the crystal's structure and ground state.", "r²SCAN can give a metal moments that are too large, or that the real one lacks, and can choose the wrong order."], "caution": "The crystal's structure or ground state is in some doubt; see the notes after the results.", "structure": {"cell": {"a": 7.705, "c": 20.035}, "sites": [["Ag", "9d", 0.5, 0, 0.5], ["Mn", "3a", 0, 0, 0], ["Sc", "9e", 0.5, 0, 0], ["Se", "6c", 0, 0, 0.2578], ["Se", "18h", 0.1568, 0.8432, 0.0735]], "relaxed_in": "r²SCAN", "starting_structure": "a calculated one from the Alexandria database"}, "values": {"log_moment_slope_with_log_volume": 0.2, "hydrostatic_bulk_modulus_GPa": 58.3}, "ground_state": {"method": "r²SCAN", "program": "dft", "energy_above_hull_meV_per_atom": 59, "magnetic_order": "antiferromagnetic"}, "notes_on_the_results": {"notes": ["With 2% less and more volume (steps of 0.02 in ln V), and the shape and atoms relaxed, in the same magnetic order, the pressure changes by +1.22 and −1.11 GPa, which is a bulk modulus of 58.3 GPa. Each 1% of volume changes a by 0.28% and c by 0.45%.", "The integral of the spin density's size, which is 0.31 μB per atom, changes by −0.35% when squeezed and by +0.46% when stretched, so d ln m/d ln V is 0.20.", "The remaining notes are on the crystal's structure and ground state.", "The ground state's bands, in r²SCAN, touch or overlap only slightly, and that functional can close a real gap."]}, "run_times": {"this_property": ["r²SCAN relaxation in a fixed cell, 5 runs (30 atoms, 196 k-points, spin-polarised): from 69 s (1 step) to 2.2 min (3 steps) on 16 vCPUs (AMD EPYC), summing to 8.3 min."]}}